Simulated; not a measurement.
{"formula": "Zn2V3O8", "space_group": "R-3m", "property": "infrared spectrum", "method": {"name": "r²SCAN+U (U = 1 eV on V), from the harmonic vibrations at Γ and the Born charges, with those charges from Berry phases, and with the electronic permittivity in HSE06", "program": "dft", "known_error": "In our tests of r²SCAN on 200 measured infrared and Raman lines of 41 crystals, half of the frequencies were within 1.6% and nine in ten within 7%, soft ones worst, but no intensity was compared with a measurement; none of those tests was on a magnet."}, "notes": ["In our tests HSE06's electronic permittivity was 5% below the measured one in MnO, and 7 to 25% below PBEsol+U's in four oxides.", "By symmetry, the optical modes are 4A1g + 5Eg, seen in Raman spectra alone; 5A2u + 7Eu, seen in infrared spectra alone; and 2A1u + A2g, seen in neither.", "Only a few kinds of bond are examined in naming a mode's motion, so it may also stretch others.", "The lines are at their harmonic, transverse frequencies, and a negative one is imaginary. Stability away from Γ wasn't calculated. Intensities are areas, averaged over directions and for a mole of the formula as it's written. A relative one has the largest as 100, and is null where symmetry forbids the line. Brackets give the direction of the field that is absorbed. Only the main shares of the kinetic energy are given.", "The remaining notes are on the crystal's structure and ground state.", "r²SCAN+U can choose the wrong magnetic order, or give one to a crystal that really has none.", "A U can give moments to a compound with one d electron that really has none, as it does the metal SrVO₃, and VO₂, whose ions really pair."], "caution": "Some of these results are doubtful; see the notes after them.", "values": {"infrared_active_lines": 12, "strongest_line_cm-1": null, "as_calculated_for_the_unstable_structure": {"strongest_line_cm-1": null, "its_intensity_km_per_mol": null, "total_intensity_km_per_mol": 17757, "highest_polar_longitudinal_frequency_cm-1": 755, "lines": [{"frequency_cm-1": -443, "symmetry": "A2g", "relative_intensity": null, "raman_active": false, "kinetic_energy": "O 100%", "motion": "stretches V–O"}, {"frequency_cm-1": -85, "symmetry": "Eu (⊥ c)", "relative_intensity": 100, "raman_active": false, "kinetic_energy": "V 77%", "motion": "stretches V–O"}, {"frequency_cm-1": 112, "symmetry": "A1u", "relative_intensity": null, "raman_active": false, "kinetic_energy": "V 98%"}, {"frequency_cm-1": 163, "symmetry": "Eg", "relative_intensity": null, "raman_active": true, "kinetic_energy": "Zn 85%"}, {"frequency_cm-1": 191, "symmetry": "A2u (∥ c)", "relative_intensity": 7, "raman_active": false, "kinetic_energy": "Zn 54%, O 37%"}, {"frequency_cm-1": 195, "symmetry": "A1g", "relative_intensity": null, "raman_active": true, "kinetic_energy": "Zn 96%"}, {"frequency_cm-1": 198, "symmetry": "Eu (⊥ c)", "relative_intensity": 14, "raman_active": false, "kinetic_energy": "V 52%, Zn 36%"}, {"frequency_cm-1": 223, "symmetry": "Eu (⊥ c)", "relative_intensity": 79, "raman_active": false, "kinetic_energy": "O 66%, V 29%"}, {"frequency_cm-1": 309, "symmetry": "Eg", "relative_intensity": null, "raman_active": true, "kinetic_energy": "O 89%"}, {"frequency_cm-1": 324, "symmetry": "Eu (⊥ c)", "relative_intensity": 77, "raman_active": false, "kinetic_energy": "O 64%, V 28%", "motion": "stretches V–O"}, {"frequency_cm-1": 382, "symmetry": "A2u (∥ c)", "relative_intensity": 0, "raman_active": false, "kinetic_energy": "V 56%, O 31%"}, {"frequency_cm-1": 398, "symmetry": "A1u", "relative_intensity": null, "raman_active": false, "kinetic_energy": "O 98%", "motion": "stretches V–O"}, {"frequency_cm-1": 425, "symmetry": "Eu (⊥ c)", "relative_intensity": 12, "raman_active": false, "kinetic_energy": "V 46%, O 44%"}, {"frequency_cm-1": 426, "symmetry": "Eg", "relative_intensity": null, "raman_active": true, "kinetic_energy": "O 99%", "motion": "stretches V–O"}, {"frequency_cm-1": 456, "symmetry": "A2u (∥ c)", "relative_intensity": 0, "raman_active": false, "kinetic_energy": "V 64%, O 35%"}, {"frequency_cm-1": 459, "symmetry": "A1g", "relative_intensity": null, "raman_active": true, "kinetic_energy": "O 100%"}, {"frequency_cm-1": 474, "symmetry": "Eu (⊥ c)", "relative_intensity": 5, "raman_active": false, "kinetic_energy": "O 98%"}, {"frequency_cm-1": 489, "symmetry": "Eg", "relative_intensity": null, "raman_active": true, "kinetic_energy": "O 99%", "motion": "stretches V–O and Zn–O"}, {"frequency_cm-1": 564, "symmetry": "A1g", "relative_intensity": null, "raman_active": true, "kinetic_energy": "O 97%", "motion": "stretches Zn–O"}, {"frequency_cm-1": 618, "symmetry": "Eu (⊥ c)", "relative_intensity": 18, "raman_active": false, "kinetic_energy": "O 72%, V 28%", "motion": "stretches V–O"}, {"frequency_cm-1": 621, "symmetry": "A2u (∥ c)", "relative_intensity": 26, "raman_active": false, "kinetic_energy": "O 77%, V 23%", "motion": "stretches V–O and Zn–O"}, {"frequency_cm-1": 656, "symmetry": "Eg", "relative_intensity": null, "raman_active": true, "kinetic_energy": "O 99%", "motion": "stretches V–O"}, {"frequency_cm-1": 680, "symmetry": "A2u (∥ c)", "relative_intensity": 3, "raman_active": false, "kinetic_energy": "O 89%", "motion": "stretches V–O and Zn–O"}, {"frequency_cm-1": 719, "symmetry": "A1g", "relative_intensity": null, "raman_active": true, "kinetic_energy": "O 100%", "motion": "stretches Zn–O and V–O"}]}}, "structure": {"cell": {"a": 5.85, "c": 14.28}, "sites": [["Zn", "6c", 0, 0, 0.3809], ["V", "9d", 0.5, 0, 0.5], ["O", "6c", 0, 0, 0.2434], ["O", "18h", 0.1561, 0.8439, 0.0989]], "relaxed_in": "r²SCAN+U (U = 1 eV on V)", "starting_structure": "a calculated one from the Alexandria database"}, "ground_state": {"method": "r²SCAN+U", "program": "dft", "energy_above_hull_meV_per_atom": 68, "magnetic_order": "antiferromagnetic"}, "notes_on_the_results": {"notes": ["The mode at 85i cm⁻¹ would give the strongest line if its frequency were real. No line or strength counts as a value, since the structure is unstable.", "The Born charges, as means over directions and each element's atoms, are 2.39 for Zn, 5.26 for V and −2.57 for O. A line's dipole needn't follow from the mean Born charges, since their principal values run from 2.14 to 7.30 for V and from −4.25 to −1.16 for O.", "An imaginary frequency means that in r²SCAN+U the crystal would distort along that vibration. Moving the atoms along the vibration at 443i cm⁻¹ would lower the space group to R-3.", "The remaining notes are on the crystal's structure and ground state.", "Another structure of this formula, one from the Materials Project in space group P31c, lies 40 meV per atom below the crystal."]}, "run_times": {"this_property": ["r²SCAN+U finite-difference Γ-point phonons with their ground state (26 atoms, 108 k-points, spin-polarised): 6.1 min on 16 vCPUs (AMD EPYC).", "r²SCAN+U single point with Berry-phase polarisation, 11 runs (26 atoms, 7×7×7 k-mesh, spin-polarised): 19 s to 3.1 min each on 16 vCPUs (AMD EPYC), summing to 19 min.", "HSE06 single point (26 atoms, 32 k-points, spin-polarised): 3.0 min on 16 vCPUs (AMD EPYC).", "HSE06 DFPT permittivity and Born charges with their ground state (26 atoms, 32 k-points, further k-points of its own for the field's response, spin-polarised): 4.7 min on 32 vCPUs (AMD EPYC).", "Together these used 10 vCPU-hours."]}}